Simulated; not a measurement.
{"formula": "Mn2AuBr8", "space_group": "C2/m", "property": "Bader charges", "method": {"name": "r²SCAN+U+rVV10 (U = 1.7 eV on Mn), with Bader's analysis of the density", "program": "our DFT code", "known_error": "In our tests on over 100 crystals, our DFT code's and VASP's mean charges of an element differed by 0.01 e in the median, and by about 0.3 e at most, in perchlorates, where our DFT code's match a calculation with all the electrons."}, "notes": ["Sites are numbered by element in the order of the structure's list, and are given only where an element's atoms differ by 0.05 e or more.", "A Bader charge is not an oxidation state: in a salt it's usually smaller, and in an alloy it also counts how the atoms share the space.", "Our own script averages the atoms' charges, and gives any maximum of the density on a bond between two like atoms of a non-metal or metalloid to those atoms.", "Electrons between the atoms, as in an electride, count as an atom's unless the density has a maximum there.", "The values leave out spin–orbit coupling.", "The remaining notes are on the crystal's structure and ground state.", "r²SCAN+U+rVV10 can choose the wrong magnetic order, or give one to a crystal that really has none."], "caution": "The crystal's structure or ground state is in some doubt; see the notes after the results.", "values": {"mean_charges_e": {"Mn": 1.38, "Au": 0.54, "Br": -0.41}, "charges_of_unlike_sites_e": {"Br1": -0.54, "Br2": -0.54, "Br3": -0.29}, "mean_basin_volumes_Å3": {"Mn": 12.7, "Au": 24.1, "Br": 34.3}}, "structure": {"cell": {"a": 11.549, "b": 7.099, "c": 10.576, "beta": 130.43}, "sites": [["Mn", "4i", 0.0848, 0, 0.3962], ["Au", "2a", 0, 0, 0], ["Br", "4i", 0.1792, 0, 0.6894], ["Br", "4i", 0.3428, 0, 0.4845], ["Br", "8j", -0.0249, 0.242, 0.1462]], "relaxed_in": "r²SCAN+U+rVV10 (U = 1.7 eV on Mn)", "starting_structure": "a calculated one from the Alexandria database"}, "ground_state": {"method": "r²SCAN+U+rVV10", "program": "our DFT code", "energy_above_hull_meV_per_atom": 93, "magnetic_order": "ferromagnetic", "kind_of_order_is_decided_in_this_method": false}, "notes_on_the_results": {"notes": ["The remaining notes are on the crystal's structure and ground state.", "The crystal's relaxation moved far from the starting structure.", "The magnetic order is undecided, since the lowest states are too close to rank with confidence.", "The crystal comes out as a metal with its U, which suits insulators: a U favours moments, and an order of charges or orbitals that would open a gap can be missed."]}, "run_times": {"this_property": ["Our DFT code, r²SCAN+U+rVV10 single point with Bader charges (11 atoms, 324 k-points, spin-polarised): 1.8 min on 16 vCPUs (Intel Xeon)."]}}